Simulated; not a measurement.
{"formula": "Y3Mg3Cu2Ag", "space_group": "P-62m", "property": "optical response and colour of a metal", "method": {"name": "r²SCAN", "program": "dft", "known_error": "In our tests on 21 metals, its reflectance near 633 nm missed the measured one by 4 percentage points in the median, but by 19 to 28 in copper, TiN and AuAl₂, and in an earlier test by 38 in VN."}, "notes": ["The spectrum is that of independent particles, without local fields or spin–orbit coupling. The free electrons' damping isn't calculated, but taken as 0.1 eV. The transitions between bands are smeared by 0.1 eV, and their lifetimes, which would smooth peaks and dips, are left out.", "A reflectance is a flat surface's at normal incidence, and the colour is that of its mirror reflection in daylight. They and ε are means over polarisations. The film is free-standing and has that mean ε, and the sunlight is AM1.5G. The sphere is far smaller than the wavelength, and a value for a range is a mean over photon energy. The dip is the lowest clear local minimum from 390 to 750 nm, and its place is only rough.", "r²SCAN puts the filled d bands of Cu too high, so any transitions from them begin too low, in a true metal by some tenths of an eV.", "The lowest plasmon is taken as the first energy at which ε₁ rises through zero with an ε₂ under 2, or under 5 if that zero is sharp. The strongest peak of energy loss can lie far higher. Over 8 eV ε₁ often grazes zero, so the plasmon can be many eV wide, and another zero could have counted. Its energy hasn't been tested against measurement."], "structure": {"cell": {"a": 7.503, "c": 4.074}, "sites": [["Y", "3f", 0.4183, 0, 0], ["Mg", "3g", 0.7512, 0, 0.5], ["Cu", "2d", "1/3", "2/3", 0.5], ["Ag", "1a", 0, 0, 0]], "relaxed_in": "r²SCAN", "starting_structure": "a calculated one from the Open Quantum Materials Database"}, "values": {"unscreened_plasma_energy_of_free_electrons_eV": 3.76, "least_unscreened_plasma_energy_over_polarisations_eV": 3.17, "polarisation_of_plasmon_and_onset": "along c", "lowest_plasmon_eV": 11.73, "interband_onset_eV": null, "reflectance_percent": {"450 nm": 54, "550 nm": 68, "633 nm": 66, "650 nm": 66}, "permittivity_at_633_nm": {"ε1": -10, "ε2": 18}, "dip_in_reflectance": {"wavelength_nm": 420, "reflectance_percent": 51}, "interband_ε2": {"0.5 eV": 104, "0.75 eV": 44, "1 eV": 26, "1.25 eV": 19, "1.5 eV": 19, "2 eV": 17, "3 eV": 8.6, "5 eV": 6.0}, "plasmonic_quality_−ε1/ε2_at_633_nm": 0.57, "colour_CIELAB": {"L*": 85, "a*": -2, "b*": 10, "C*": 10}, "sunlight_absorbed_by_an_opaque_piece_percent": 34, "daylight_through_a_10_nm_film_percent": 31, "width_of_hyperbolic_range_eV": 0.0, "absorption_of_a_small_sphere_in_water_um2_per_um3": {"400 to 700 nm": 24, "700 to 1350 nm": 5.9}, "mean_interband_ε2_from_800_to_2500_nm": 36}, "ground_state": {"method": "r²SCAN", "program": "dft", "energy_above_hull_meV_per_atom": 9, "magnetic_order": "none"}, "notes_on_the_results": {"notes": ["The free electrons' plasma energy is 3.76 eV (3.2 across c and 4.7 along c). The plasmon is given for light polarised along c, where the crystal conducts best. That polarisation's ε₁ first rises through zero at 4.27 eV, but with an ε₂ of 4.9 that is too damped to count as a plasmon. With such a loss a zero counts only if its width is under a fifth of its energy, and this one's width is 1.92 eV. The lowest zero that is sharp, or has little loss, is the plasmon at 11.73 eV.", "Up to 8 eV, the mean ε₂ of the transitions between bands has local peaks of 24 at 1.7 eV and 6.8 at 4.9 eV. For light polarised along c, the ε₂ of the transitions between bands is already over 1 at 0.3 eV, the lowest energy that is looked at, so no onset is given. A clear window, in which it stays under 1 just above the plasmon, is looked for only where the plasmon lies under 5 eV.", "At 633 nm, depending on the polarisation, it reflects 65% across c and 69% along c, a contrast of 4 points.", "Between 0.5 and 5 eV, a small sphere of it in water absorbs with its most prominent peak at 3.76 eV, where its cross-section for each volume is 99 μm² per μm³ and ε is −2.7 + 3.5i for the polarisation that absorbs most. The sphere's plasmon needs ε₁ near −3.5 and a small ε₂.", "From 4.49 eV to 4.55 eV, ε₁ is negative for one polarisation and positive for another. But to count as hyperbolic it has to be larger in size than ε₂ in both, and no such range is 0.05 eV wide. Within that stretch it comes nearest at 4.51 eV, where ε is 0.09 + 5.0i across c and −0.10 + 6.0i along c."]}, "run_times": {"this_property": ["r²SCAN single point with independent-particle optics (9 atoms, 396 k-points, 134 bands, k·p interpolation between the k-points): 95 s on 4 vCPUs (AMD EPYC)."]}}